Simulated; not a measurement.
{"formula": "Ba2PdSn3", "space_group": "Fmmm", "property": "optical response and colour of a metal", "method": {"name": "r²SCAN", "program": "dft", "known_error": "In our tests on 21 metals, its reflectance near 633 nm missed the measured one by 4 percentage points in the median, but by 19 to 28 in copper, TiN and AuAl₂, and in an earlier test by 38 in VN."}, "notes": ["The spectrum is that of independent particles, without local fields or spin–orbit coupling. The free electrons' damping isn't calculated, but taken as 0.1 eV. The transitions between bands are smeared by 0.1 eV, and their lifetimes, which would smooth peaks and dips, are left out.", "A reflectance is a flat surface's at normal incidence, and the colour is that of its mirror reflection in daylight. They and ε are means over polarisations. The film is free-standing and has that mean ε, and the sunlight is AM1.5G. The sphere is far smaller than the wavelength, and a value for a range is a mean over photon energy.", "The lowest plasmon is taken as the first energy at which ε₁ rises through zero with an ε₂ under 2, or under 5 if that zero is sharp. The strongest peak of energy loss can lie far higher. Over 8 eV ε₁ often grazes zero, so the plasmon can be many eV wide, and another zero could have counted. Its energy hasn't been tested against measurement."], "values": {"unscreened_plasma_energy_of_free_electrons_eV": 2.49, "least_unscreened_plasma_energy_over_polarisations_eV": 1.45, "polarisation_of_plasmon_and_onset": "along c", "lowest_plasmon_eV": 10.44, "interband_onset_eV": null, "reflectance_percent": {"450 nm": 40, "550 nm": 41, "633 nm": 42, "650 nm": 42}, "permittivity_at_633_nm": {"ε1": 3.5, "ε2": 11}, "interband_ε2": {"0.5 eV": 30, "0.75 eV": 23, "1 eV": 18, "1.25 eV": 14, "1.5 eV": 13, "2 eV": 11, "3 eV": 11, "5 eV": 5.6}, "colour_CIELAB": {"L*": 70, "a*": -1, "b*": 1, "C*": 2}, "sunlight_absorbed_by_an_opaque_piece_percent": 56, "daylight_through_a_10_nm_film_percent": 37, "width_of_hyperbolic_range_eV": 0.0, "absorption_of_a_small_sphere_in_water_um2_per_um3": {"400 to 700 nm": 16, "700 to 1350 nm": 6.9}, "mean_interband_ε2_from_800_to_2500_nm": 18}, "structure": {"cell": {"a": 9.529, "b": 10.122, "c": 16.521}, "sites": [["Ba", "8f", 0.25, 0.25, 0.25], ["Ba", "8h", 0, 0.2491, 0], ["Pd", "8i", 0, 0, 0.167], ["Sn", "8i", 0, 0, 0.3268], ["Sn", "16n", 0.2403, 0, 0.0866]], "relaxed_in": "r²SCAN", "starting_structure": "a calculated one from the Alexandria database"}, "ground_state": {"method": "r²SCAN", "program": "dft", "energy_above_hull_meV_per_atom": 24, "magnetic_order": "none"}, "notes_on_the_results": {"notes": ["The free electrons' plasma energy is 2.49 eV (2.8 along a, 1.5 along b and 2.9 along c). The plasmon is given for light polarised along c, where the crystal conducts best. That polarisation's ε₁ first rises through zero at 1.20 eV, but with an ε₂ of 17 that is too damped to count as a plasmon. The lowest zero that is sharp, or has little loss, is the plasmon at 10.44 eV.", "For light polarised along c, the ε₂ of the transitions between bands is already over 1 at 0.3 eV, the lowest energy that is looked at, so no onset is given. A clear window, in which it stays under 1 just above the plasmon, is looked for only where the plasmon lies under 5 eV.", "At 633 nm, by axis, ε is 0.57 + 14i along a, 9.2 + 5.3i along b and 0.83 + 14i along c. Depending on the polarisation, it reflects 48% along a, 30% along b and 47% along c, a contrast of 18 points.", "The absorption of a small sphere of it in water has no strong, clear peak between 0.5 and 5 eV, but rises to 74 μm² per μm³ by 5 eV. The sphere's plasmon needs ε₁ near −3.5 and a small ε₂.", "From 2.81 eV to 5.97 eV, ε₁ is negative for one polarisation and positive for another, and that is the widest of several such stretches. But to count as hyperbolic it has to be larger in size than ε₂ in both, and no such range is 0.05 eV wide. Within that stretch it comes nearest at 4.76 eV, where ε is −2.2 + 5.7i along a, 2.7 + 6.6i along b and −2.4 + 4.6i along c."]}, "run_times": {"this_property": ["r²SCAN single point with independent-particle optics (12 atoms, 189 k-points, 217 bands, k·p interpolation between the k-points): 4.2 min on 4 vCPUs (AMD EPYC)."]}}